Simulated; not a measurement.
{"material": "amorphous Ni₆₃Al₂₉Ta₈", "nominal_atomic_percent": {"Al": 29.0, "Ni": 63.0, "Ta": 8.0}, "how_its_cells_were_made": "The learned potential PET-MAD-S 1.6 cooled 6 melts of about 100 atoms (starting temperature 1700 to 2600 K) at 21 to 62 K/ps, with its pressure corrected to DFT's, to 45% of their starting temperature, and then to 300 K in a few ps. VASP, in r²SCAN at one k-point, without spin, then relaxed each glass's atoms and volume at 0 K. So fast a quench leaves more disorder than a real glass has, and the composition may really crystallise or unmix.", "cell": "Number 6 of 6. One cell's values scatter about the glass's.", "atoms_in_the_cell": {"Al": 30, "Ni": 65, "Ta": 8}, "structure": {"method": "A learned potential's quench, relaxed in r²SCAN by VASP.", "cubic_cell_side_angstrom": 10.747, "positions_angstrom": {"Al": [[4.89, 8.91, 5.56], [3.14, 0.67, 8.69], [8.69, 10.28, 0.23], [0.18, 1.29, 6.58], [9.88, 3.69, 6.16], [7.21, 4.28, 9.26], [5.86, 1.68, 8.71], [9.12, 0.91, 3.34], [10.11, 2.71, 8.82], [1.73, 7.65, 0.26], [5.31, 6.05, 6.45], [1.09, 4.71, 8.13], [8.72, 9.36, 4.62], [0.18, 5.48, 10.58], [3.71, 3.37, 9.41], [7.36, 4.93, 1.15], [3.59, 7.36, 2.05], [6.95, 5.74, 3.92], [2.83, 6.93, 8.32], [2.97, 5.09, 5.02], [6.54, 8.35, 3.49], [4.6, 5.18, 0.55], [1.22, 8.59, 6.9], [9.34, 7.46, 7.09], [10.32, 9.32, 8.96], [1.83, 1.16, 0.3], [1.97, 1.32, 4.38], [7.37, 3.8, 5.64], [7.86, 2.33, 1.5], [7.42, 10.21, 6.82]], "Ni": [[8.05, 2.73, 7.57], [4.77, 6.85, 4.22], [8.83, 5.7, 5.59], [4.41, 9.45, 3.08], [8.64, 3.97, 3.39], [9.8, 9.41, 2.46], [0.81, 6.16, 6.27], [3.97, 2.67, 3.74], [6.23, 1.75, 6.08], [9.48, 5.08, 8.05], [10.15, 1.46, 0.14], [7.17, 2.06, 3.87], [8.12, 8.26, 9.44], [5.82, 6.62, 1.98], [0.45, 0.82, 2.33], [5.02, 0.03, 7.18], [1.72, 5.43, 1.75], [3.14, 3.25, 1.2], [8.72, 1.2, 5.68], [3.27, 4.68, 7.31], [3.24, 9.64, 0.82], [7.94, 1.93, 9.88], [0.4, 7.0, 8.75], [1.93, 3.61, 3.39], [6.42, 6.75, 10.36], [7.28, 6.24, 7.87], [5.65, 3.81, 7.45], [6.54, 10.5, 4.61], [6.96, 10.29, 9.08], [3.9, 5.03, 2.85], [5.79, 3.07, 0.16], [2.3, 0.27, 6.57], [1.25, 3.35, 10.22], [10.16, 7.91, 0.08], [9.6, 5.53, 1.77], [4.08, 7.59, 10.29], [6.42, 0.65, 0.33], [1.46, 3.5, 5.82], [2.02, 9.22, 9.3], [7.4, 10.24, 2.32], [3.14, 7.19, 6.04], [3.03, 0.84, 2.31], [9.05, 0.53, 8.33], [2.54, 5.43, 10.07], [8.91, 7.15, 3.69], [3.54, 9.05, 7.56], [0.12, 8.11, 4.77], [5.21, 4.22, 4.9], [7.13, 7.77, 5.79], [5.91, 3.78, 2.58], [0.32, 7.36, 2.29], [4.2, 0.46, 4.8], [8.68, 6.06, 10.1], [10.63, 2.5, 4.24], [9.2, 3.78, 0.03], [0.74, 0.63, 8.91], [0.16, 10.55, 4.59], [0.5, 9.97, 0.47], [4.91, 5.63, 8.9], [9.9, 9.8, 6.64], [2.54, 9.28, 5.0], [2.14, 7.02, 3.89], [4.61, 9.96, 9.57], [1.89, 2.5, 7.93], [4.17, 1.28, 0.07]], "Ta": [[8.24, 7.63, 1.39], [3.87, 2.41, 6.31], [5.77, 9.04, 0.77], [1.63, 9.39, 2.78], [0.13, 5.34, 3.96], [5.81, 8.19, 8.29], [5.41, 1.12, 2.51], [0.17, 3.23, 1.78]]}}, "density": {"method": "The volume that VASP's r²SCAN gave after the learned potential's quench.", "known_error": "Against 31 measured amorphous metals it was 3% high on average, and its root-mean-square error in a change was 9%.", "g_per_cm3": 8.12}, "resistivity": {"method": "Calculated by the Kubo–Greenwood formula, in r²SCAN without spin, by our plane-wave PAW DFT code, at 500 eV on a shifted 3×3×3 mesh. The formula's delta function is broadened to a half-width of 0.1 eV at 1/e of its height. The conductivity is averaged over the axes. The structure is VASP's relaxed one, with no thermal motion, so the temperature enters only by the Fermi function. Spin–orbit coupling, localisation beyond the cell, and a real sample's impurities, voids and surfaces are left out.", "known_error": "It narrowly missed our bar on 93 measured amorphous metals with under 40% of Mn, Fe and Co. It was about 10% low on average, and the root-mean-square error of the logarithm was 26% (32% among films), against 53% for one constant. By a split made afterwards, the 71 that are based on transition metals give 21% against 28%, with 83% of clearly different pairs in the right order, where our bar is 85%. All ten that measure over 300 µΩ cm came out at 0.4 to 0.7 of that. Only one of the 93 held nitrogen, and none was a boride or phosphide of an early transition metal.", "at_300_k_microohm_cm": 133.0, "at_other_broadenings_microohm_cm": {"0.05 eV": 138.0, "0.2 eV": 132.0, "0.4 eV": 146.0}, "notes_on_the_results": {"cautions": ["Among the checked alloys that were calculated at 100 to 200 µΩ cm, one constant did as well as this method (22%), so a small difference from another such alloy may not be real."]}}, "density_of_states": {"method": "Our sums over the same levels, in r²SCAN without spin, by our plane-wave PAW DFT code, each broadened by exp(−x²/s²) with s = 0.15 eV, and counting both spins.", "known_error": "It wasn't checked against measurements. A measured Sommerfeld coefficient is larger than the bare one, by the electrons' coupling to vibrations and spins.", "at_the_fermi_level_per_ev_and_atom": 0.58}, "run_times": ["r²SCAN ground state and Kubo–Greenwood sums in our DFT code (103 atoms): 214 s on 16 vCPUs (AMD EPYC)."]}